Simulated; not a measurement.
{"formula": "Fe6Pd12Zn", "space_group": "R-3", "property": "orbital make-up of the electronic states", "method": {"name": "r²SCAN, with Löwdin's projections of the states", "program": "our DFT code", "known_error": "In our tests on 61 crystals, our DFT code and VASP agreed within 0.05 eV on a centre and 1 point on a share nine times in ten, but another choice of orbitals often changes a share by 10 to 60% of itself, and typically moves a centre by 0.1 eV, or by 0.3 for an early metal's d and 0.7 for a metal's p."}, "notes": ["Our DFT code projects the states on free atoms' orbitals, made orthogonal by Löwdin's method, and our own script averages over energy, so counts and shares are approximate.", "A shell's centre is the mean energy of the middle 80% of its filled states, over all its element's atoms, and its marks are the means around their 10% and 90% points. Its count includes its share of the bonds, so a formally empty shell has one too.", "In our tests against measurement (in arXiv:1505.05245 and arXiv:2007.11150), r²SCAN put the d states of Zn and Cd 1.6 to 3.2 eV too high.", "Energies are from the Fermi level, and states are counted down to −12 eV, or −17 for Zn 3d. A shell may have gaps between its marks, so its centre is a mean and needn't be a level. Weight in a distant band can pull a mark far out, and the centre too.", "Densities of states are of both spins, and are converged to about 5%, except beside narrow peaks and in dips. Those at the Fermi level are averaged over about 0.1 eV, so beside a steep edge they take in its tail.", "The rest of the states lies in shells that aren't named, such as most elements' outer s, or in no orbital, as between the atoms. Most metals' empty p shells aren't projected on, so their neighbours' counts and shares take in part of that weight.", "The remaining notes are on the crystal's structure and ground state.", "r²SCAN puts the magnetic metals Cr, Fe and Co too low in energy beside many of their compounds, so one that has been made can seem unstable, most of all where that element is among its competing phases.", "r²SCAN can give a metal moments that are too large, or that the real one lacks, and can choose the wrong order."], "values": {"filled_shells": {"Fe 3d": {"electrons_per_atom": 6.4, "centre_eV": -3.59, "lower_mark_eV": -5.4, "upper_mark_eV": -0.9}, "Pd 4d": {"electrons_per_atom": 9.4, "centre_eV": -3.17, "lower_mark_eV": -5.2, "upper_mark_eV": -1.3}, "Zn 3d": {"electrons_per_atom": 10.0, "centre_eV": -7.18, "lower_mark_eV": -7.2, "upper_mark_eV": -6.6}}, "states_at_the_fermi_level_per_eV_per_atom": 0.61, "mean_states_per_eV_per_atom_in_ranges_from_the_fermi_level": {"−1.5 to 0 eV": 0.87, "−0.3 to 0 eV": 0.62, "0 to 0.3 eV": 0.72, "0 to 1.5 eV": 0.82}, "shares_at_the_fermi_level_percent": {"Fe 3d": 48, "Pd 4d": 29, "the rest": 24}, "states_at_the_fermi_level_per_eV_per_atom_of_its_element": {"Fe 3d": 0.92, "Pd 4d": 0.28, "Zn 3d": 0.01}}, "structure": {"cell": {"a": 11.836, "c": 6.658}, "sites": [["Fe", "18f", 0.0289, 0.2758, 0.3374], ["Pd", "18f", 0.0087, 0.1396, 0.6644], ["Pd", "18f", 0.0657, 0.5598, 0.6711], ["Zn", "3a", 0, 0, 0]], "relaxed_in": "r²SCAN", "starting_structure": "a calculated one from the Alexandria database"}, "ground_state": {"method": "r²SCAN", "program": "our DFT code", "energy_above_hull_meV_per_atom": 42, "magnetic_order": "ferromagnetic"}, "notes_on_the_results": {"notes": ["Within 1.5 eV of the Fermi level the density of states, per eV and atom and averaged over about 0.1 eV, is highest (1.44) at the lower end of that range. Within 1.5 eV of the Fermi level it is lowest (0.55) at −0.40 eV."]}, "run_times": {"this_property": ["Our DFT code, r²SCAN single point with density of states (19 atoms, 7×7×7 k-mesh, 12×12×12 k-mesh for the density of states, spin-polarised): 6.0 min on 16 vCPUs (Intel Xeon)."]}}